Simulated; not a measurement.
{"formula": "ThAu2Al2", "space_group": "P4/nmm", "property": "optical response and colour of a metal", "method": {"name": "r²SCAN", "program": "dft", "known_error": "In our tests on 21 metals, its reflectance near 633 nm missed the measured one by 4 percentage points in the median, but by 19 to 28 in copper, TiN and AuAl₂, and in an earlier test by 38 in VN."}, "notes": ["The spectrum is that of independent particles, without local fields or spin–orbit coupling. The free electrons' damping isn't calculated, but taken as 0.1 eV. The transitions between bands are smeared by 0.1 eV, and their lifetimes, which would smooth peaks and dips, are left out.", "A reflectance is a flat surface's at normal incidence, and the colour is that of its mirror reflection in daylight. They and ε are means over polarisations. The film is free-standing and has that mean ε, and the sunlight is AM1.5G. The sphere is far smaller than the wavelength, and a value for a range is a mean over photon energy.", "r²SCAN puts the filled d bands of Au too high, so any transitions from them begin too low, in a true metal by some tenths of an eV.", "The lowest plasmon is taken as the first energy at which ε₁ rises through zero with an ε₂ under 2, or under 5 if that zero is sharp. The strongest peak of energy loss can lie far higher. Over 8 eV ε₁ often grazes zero, so the plasmon can be many eV wide, and another zero could have counted. Its energy hasn't been tested against measurement."], "structure": {"origin_choice": 2, "cell": {"a": 4.398, "c": 10.406}, "sites": [["Th", "2c", 0.25, 0.25, 0.2474], ["Au", "2a", 0.75, 0.25, 0], ["Au", "2c", 0.25, 0.25, 0.6295], ["Al", "2b", 0.75, 0.25, 0.5], ["Al", "2c", 0.25, 0.25, 0.8694]], "relaxed_in": "r²SCAN", "starting_structure": "a calculated one from the Materials Project"}, "values": {"unscreened_plasma_energy_of_free_electrons_eV": 4.58, "least_unscreened_plasma_energy_over_polarisations_eV": 3.42, "polarisation_of_plasmon_and_onset": "across c", "lowest_plasmon_eV": 13.41, "interband_onset_eV": null, "reflectance_percent": {"450 nm": 52, "550 nm": 56, "633 nm": 53, "650 nm": 52}, "permittivity_at_633_nm": {"ε1": 2.3, "ε2": 21}, "interband_ε2": {"0.5 eV": 39, "0.75 eV": 29, "1 eV": 28, "1.25 eV": 22, "1.5 eV": 19, "2 eV": 21, "3 eV": 9.3, "5 eV": 11}, "colour_CIELAB": {"L*": 79, "a*": -3, "b*": 3, "C*": 4}, "sunlight_absorbed_by_an_opaque_piece_percent": 43, "daylight_through_a_10_nm_film_percent": 22, "width_of_hyperbolic_range_eV": 0.0, "absorption_of_a_small_sphere_in_water_um2_per_um3": {"400 to 700 nm": 18, "700 to 1350 nm": 6.3}, "mean_interband_ε2_from_800_to_2500_nm": 27}, "ground_state": {"method": "r²SCAN", "program": "dft", "energy_above_hull_meV_per_atom": 0, "magnetic_order": "none"}, "notes_on_the_results": {"notes": ["The free electrons' plasma energy is 4.58 eV (5.1 across c and 3.4 along c). The plasmon is given for light polarised across c, where the crystal conducts best. That polarisation's ε₁ first rises through zero at 1.47 eV, but with an ε₂ of 19 that is too damped to count as a plasmon. The lowest zero that is sharp, or has little loss, is the plasmon at 13.41 eV.", "Up to 8 eV, the mean ε₂ of the transitions between bands has a local peak of 12 at 4.4 eV. For light polarised across c, the ε₂ of the transitions between bands is already over 1 at 0.3 eV, the lowest energy that is looked at, so no onset is given. A clear window, in which it stays under 1 just above the plasmon, is looked for only where the plasmon lies under 5 eV.", "At 633 nm, depending on the polarisation, it reflects 54% across c and 51% along c, a contrast of 3 points.", "Between 0.5 and 5 eV, a small sphere of it in water absorbs with its most prominent peak at 3.20 eV, where its cross-section for each volume is 40 μm² per μm³ and ε is −1.7 + 7.1i for the polarisation that absorbs most. The sphere's plasmon needs ε₁ near −3.5 and a small ε₂.", "From 3.07 eV to 3.33 eV, ε₁ is negative for one polarisation and positive for another, and that is the widest of several such stretches. But to count as hyperbolic it has to be larger in size than ε₂ in both, and no such range is 0.05 eV wide. Within that stretch it comes nearest at 3.21 eV, where ε is −1.5 + 7.1i across c and 1.8 + 8.9i along c."]}, "run_times": {"this_property": ["r²SCAN single point with independent-particle optics (10 atoms, 294 k-points, 82 empty bands): 28 min on 4 vCPUs (AMD EPYC)."]}}